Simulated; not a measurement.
{"formula": "C8H24O12Si8", "space_group": "R-3", "property": "spin–orbit splittings at the band edges", "method": {"name": "r²SCAN with spin–orbit coupling", "program": "dft", "known_error": "In our tests on 11 semiconductors with no atom heavier than tellurium, r²SCAN's split-off energies were typically 5% under the measured ones (in Carrier and Wei, arXiv:cond-mat/0403409), while its gaps are usually too narrow, and its spin splittings have had only one test against measurement (Sakano et al., arXiv:1205.3005)."}, "notes": ["The bands, and so the gap, were made self-consistent with spin–orbit coupling, with no atom moved.", "The crystal has an inversion, which with time reversal keeps every level twofold, so no band's spins are split.", "The remaining notes are on the crystal's structure and ground state.", "In a crystal of molecules, the gap in r²SCAN+rVV10 was typically 35 to 45% narrower than by G₀W₀ in our tests."], "structure": {"cell": {"a": 12.199, "c": 12.738}, "sites": [["H", "18f", 0.0129, 0.2775, 0.1717], ["H", "18f", 0.018, 0.9267, 0.6129], ["H", "18f", 0.0266, 0.249, 0.5007], ["H", "18f", 0.0357, 0.611, 0.0495], ["Si", "6c", 0, 0, 0.2127], ["Si", "18f", 0.0156, 0.7987, 0.0708], ["C", "6c", 0, 0, 0.3567], ["C", "18f", -0.0041, 0.3017, 0.5502], ["O", "18f", 0.0173, 0.884, 0.1696], ["O", "18f", 0.0836, 0.5326, 0.6601]], "relaxed_in": "r²SCAN+rVV10", "starting_structure": "a measured one from the Crystallography Open Database"}, "values": {"r²SCAN_gap_without_the_coupling_eV": 6.31, "r²SCAN_gap_with_the_coupling_eV": 6.31, "valence_top_at": "Γ", "conduction_bottom_at": "Γ", "valence_spin_splitting_meV": 0, "valence_spin_splitting_coefficient_α_eV_Å": 0, "conduction_spin_splitting_meV": 0, "conduction_spin_splitting_coefficient_α_eV_Å": 0}, "ground_state": {"method": "r²SCAN+rVV10", "program": "dft", "energy_above_hull_meV_per_atom": 20, "magnetic_order": "none"}, "notes_on_the_results": {"notes": ["Without the coupling, neither edge is a threefold level that lies clear of the other bands, so no split-off energy is given."]}, "run_times": {"this_property": ["r²SCAN single point, 2 runs (52 atoms): 6 s (3×3×3 k-mesh) and 8 s (81 k-points) on 16 vCPUs (AMD EPYC).", "r²SCAN single point with band energies, 2 runs (52 atoms, 3×3×3 k-mesh): 6 s (bands at 3 k-points) and 17 s (bands at 47 k-points) on 16 vCPUs (AMD EPYC).", "r²SCAN+SOC single point with band energies (52 atoms, 3×3×3 k-mesh, with a search for the band edges over many further k-points): 19 s on 16 vCPUs (AMD EPYC).", "Together these used 15 vCPU-minutes."]}}